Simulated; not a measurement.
{"formula": "Ge4SiS6", "space_group": "Cc", "property": "Pockels effect", "method": {"name": "r²SCAN perturbation theory for χ⁽²⁾, the Raman tensors and the Born charges, and r²SCAN+rVV10 finite displacements for the vibrations at Γ, in a clamped cell at 0 K and at low optical frequency", "program": "The DFT code, with our own scripts for combining those by Veithen, Gonze and Ghosez's formula", "known_error": "In our tests on ten bulk crystals with gaps over 1.5 eV in r²SCAN, a main entry was typically 16% from the measured one and 0.6 to 1.3 times it, but three or four times off against films of AlN and GaN, and other entries were rougher."}, "notes": ["r is in Voigt's notation, with x along a, y along b and z normal to both. Symmetry gives the entries that aren't listed, and all change sign in the inverted crystal.", "Each largest value is over all polarisations of the light and directions of the field. The field's sense, which isn't given, is the one that makes r positive, and its parts' signs follow that.", "A field E changes the refractive index n by −n³rE/2.", "The electrons' and the ions' parts are given for the six largest entries only.", "The remaining notes are on the crystal's structure and ground state.", "The gap in r²SCAN+rVV10 is typically 20 to 30% too narrow, by our tests."], "values": {"largest_r_pm_per_V": 2.23, "largest_n3r_pm_per_V": 46.0, "largest_n3r_over_the_permittivity_along_the_field_pm_per_V": 3.51, "of_the_largest_r": {"light_polarised": "at θ = 31° from z and φ = 180° from x", "field": "at θ = 22° from z and φ = 0° from x", "electrons_part_pm_per_V": 0.86, "ions_part_pm_per_V": 1.37, "clamped_permittivity_along_the_field": 13.7, "vibrations_that_give_most": [{"frequency_cm-1": 168, "part_pm_per_V": -0.55, "kinetic_energy": "47% on Ge, 40% on S and 13% on Si"}, {"frequency_cm-1": 273, "part_pm_per_V": 0.44, "kinetic_energy": "69% on S and 29% on Ge"}, {"frequency_cm-1": 97, "part_pm_per_V": 0.4, "kinetic_energy": "53% on S and 43% on Ge"}]}, "of_the_largest_n3r": {"light_polarised": "along c", "field": "at θ = 7° from z and φ = 0° from x", "refractive_index": 2.762, "r_pm_per_V": 2.18, "electrons_part_pm_per_V": 0.88, "ions_part_pm_per_V": 1.3, "vibrations_that_give_most": [{"frequency_cm-1": 168, "part_pm_per_V": -0.67, "kinetic_energy": "47% on Ge, 40% on S and 13% on Si"}, {"frequency_cm-1": 273, "part_pm_per_V": 0.56, "kinetic_energy": "69% on S and 29% on Ge"}]}, "of_the_largest_n3r_over_the_permittivity": {"light_polarised": "at θ = 21° from z and φ = 0° from x", "field": "at θ = 76° from z and φ = 180° from x", "refractive_index": 2.801, "r_pm_per_V": 1.74, "electrons_part_pm_per_V": 0.48, "ions_part_pm_per_V": 1.26, "clamped_permittivity_along_the_field": 10.9, "vibrations_that_give_most": [{"frequency_cm-1": 126, "part_pm_per_V": -1.09, "kinetic_energy": "66% on Ge and 34% on S"}, {"frequency_cm-1": 159, "part_pm_per_V": 0.77, "kinetic_energy": "56% on S and 34% on Ge"}]}, "r_pm_per_V": {"r33": 1.7, "r42": -1.69, "r21": 1.6, "r51": -1.44, "r53": -1.19, "r31": -0.91, "r13": -0.87, "r11": 0.82, "r62": -0.68, "r23": 0.47}, "electrons_parts_pm_per_V": {"r33": 0.95, "r42": -0.47, "r21": -0.08, "r51": -0.57, "r53": -0.13, "r31": -0.09}, "ions_parts_pm_per_V": {"r33": 0.75, "r42": -1.22, "r21": 1.68, "r51": -0.86, "r53": -1.06, "r31": -0.82}, "refractive_indices_for_light_polarised": {"at θ = 82° from z and φ = 180° from x": 2.623, "along b": 2.743, "at θ = 8° from z and φ = 0° from x": 2.811}}, "structure": {"cell": {"a": 13.762, "b": 6.585, "c": 12.298, "beta": 110.94}, "sites": [["Ge", "4a", 0, 0.0534, 0], ["Ge", "4a", 0.0424, 0.3742, 0.2851], ["Ge", "4a", 0.2261, 0.2797, 0.7194], ["Ge", "4a", 0.3701, 0.0943, 0.0613], ["Si", "4a", 0.3175, 0.2331, 0.2897], ["S", "4a", 0.0644, 0.2469, 0.4642], ["S", "4a", 0.2306, 0.2474, 0.11], ["S", "4a", 0.2505, 0.0004, 0.8622], ["S", "4a", 0.3068, 0.4968, 0.3863], ["S", "4a", 0.3717, 0.2288, 0.6609], ["S", "4a", 0.4812, 0.2301, 0.3225]], "relaxed_in": "r²SCAN+rVV10", "starting_structure": "a calculated one from the Alexandria database"}, "ground_state": {"method": "r²SCAN+rVV10", "program": "dft", "energy_above_hull_meV_per_atom": 123, "magnetic_order": "none"}, "notes_on_the_results": {"notes": ["The electrons' response keeps r²SCAN's own gap, which is about 1.8 eV on its k-mesh, though a mesh can miss the band edges. The cell is clamped, as above its acoustic resonances, so the part that a piezoelectric strain adds is left out.", "An assumed error of 0.06 eV/Å² in the force constants could change the r in the largest n³r over the permittivity by about 0.27 pm/V."]}, "run_times": {"this_property": ["r²SCAN DFPT Raman tensors and χ⁽²⁾ with their ground state (22 atoms, 32 k-points, further k-points of its own for the field's response): 5.9 min on 16 vCPUs (AMD EPYC).", "r²SCAN+rVV10 finite-difference Γ-point phonons with their ground state (22 atoms, 30 k-points): 17 s on one H100 GPU.", "r²SCAN DFPT permittivity and Born charges with their ground state (22 atoms, 30 k-points, further k-points of its own for the field's response): 28 s on 16 vCPUs (AMD EPYC).", "Together these used 1.7 vCPU-hours and 17 s of an H100."]}}